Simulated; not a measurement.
{"formula": "CaI2·2H2O", "space_group": "C2/m", "property": "Bader charges", "method": {"name": "r²SCAN+rVV10, with Bader's analysis of the density", "program": "our DFT code", "known_error": "In our tests on over 100 crystals, our DFT code's and VASP's mean charges of an element differed by 0.01 e in the median, and by about 0.3 e at most, in perchlorates, where our DFT code's match a calculation with all the electrons."}, "notes": ["A Bader charge is not an oxidation state: in a salt it's usually smaller, and in an alloy it also counts how the atoms share the space.", "Our own script averages the atoms' charges, and gives any maximum of the density on a bond between two like atoms of a non-metal or metalloid to those atoms.", "The values leave out spin–orbit coupling.", "The remaining notes are on the crystal's structure and ground state.", "The gap in r²SCAN+rVV10 is typically 20 to 30% too narrow, by our tests.", "With spin–orbit coupling a gap in r²SCAN+rVV10 is usually too narrow, so it needn't be nearer the real one than the gap without."], "values": {"mean_charges_e": {"Ca": 1.59, "O": -1.26, "H": 0.6, "I": -0.74}, "mean_basin_volumes_Å3": {"Ca": 13.6, "O": 21.7, "H": 2.6, "I": 54.5}}, "structure": {"cell": {"a": 8.577, "b": 9.366, "c": 4.432, "beta": 97.47}, "sites": [["Ca", "2a", 0, 0, 0], ["O", "4g", 0, 0.2458, 0], ["H", "8j", 0.0679, 0.3085, 0.1341], ["I", "4i", 0.2598, 0, 0.5565]], "relaxed_in": "r²SCAN+rVV10", "starting_structure": "a calculated one, made by putting other elements into a structure from the Materials Project or the Crystallography Open Database and relaxing it with the learned potential PET-OMat"}, "ground_state": {"method": "r²SCAN+rVV10", "program": "our DFT code", "energy_above_hull_meV_per_atom": 3, "magnetic_order": "none"}, "run_times": {"this_property": ["Our DFT code, r²SCAN+rVV10 single point with Bader charges (9 atoms, 224 k-points): 16 s on 4 vCPUs (Intel Xeon)."]}}